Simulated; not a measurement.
{"formula": "RbC6HO4Cl2·2H2O", "space_group": "P2_1/c", "property": "electric field gradients and quadrupole couplings", "method": {"name": "r²SCAN+rVV10", "program": "dft", "known_error": "In our tests on 74 crystals, 83 quadrupole couplings of various elements lay typically 10% from the measured ones, and within 25% four times in five, though small ones can be far off."}, "notes": ["The gradients are for atoms at rest. Vzz is the tensor's principal value of largest size. A coupling is the size of eQVzz/h, for the isotope's tabulated quadrupole moment Q (Stone, IAEA, INDC(NDS)-0833, 2021). A site's number counts its element's sites in the structure's order.", "Our tests had no ²H. Where water or a CH₃, NH₃ or NH₄ group turns, a measured coupling is an average, and can be far smaller.", "The remaining notes are on the crystal's structure and ground state.", "The gap in r²SCAN+rVV10 is typically 20 to 30% too narrow, by our tests."], "caution": "Some of these results are doubtful; see the notes after them.", "values": {"sites": {"Rb": {"Vzz_1e21_V_per_m2": 3.61, "asymmetry": 0.43, "isotope": "87Rb", "quadrupole_coupling_size_MHz": 11.7, "highest_NQR_line_MHz": 6.01}, "H1": {"Vzz_1e21_V_per_m2": 3.64, "asymmetry": 0.12, "isotope": "2H", "quadrupole_coupling_size_MHz": 0.251, "highest_NQR_line_MHz": 0.196}, "H2": {"Vzz_1e21_V_per_m2": 4.17, "asymmetry": 0.12, "isotope": "2H", "quadrupole_coupling_size_MHz": 0.288, "highest_NQR_line_MHz": 0.225}, "H3": {"Vzz_1e21_V_per_m2": 3.52, "asymmetry": 0.1, "isotope": "2H", "quadrupole_coupling_size_MHz": 0.243, "highest_NQR_line_MHz": 0.189}, "H4": {"Vzz_1e21_V_per_m2": 3.62, "asymmetry": 0.1, "isotope": "2H", "quadrupole_coupling_size_MHz": 0.25, "highest_NQR_line_MHz": 0.194}, "H5": {"Vzz_1e21_V_per_m2": 1.75, "asymmetry": 0.14, "isotope": "2H", "quadrupole_coupling_size_MHz": 0.121, "highest_NQR_line_MHz": 0.095}, "C1": {"Vzz_1e21_V_per_m2": 4.04, "asymmetry": 0.2}, "C2": {"Vzz_1e21_V_per_m2": 3.83, "asymmetry": 0.11}, "C3": {"Vzz_1e21_V_per_m2": 3.99, "asymmetry": 0.01}, "C4": {"Vzz_1e21_V_per_m2": 3.21, "asymmetry": 0.43}, "C5": {"Vzz_1e21_V_per_m2": -3.27, "asymmetry": 0.69}, "C6": {"Vzz_1e21_V_per_m2": 3.38, "asymmetry": 0.37}, "O1": {"Vzz_1e21_V_per_m2": -14.9, "asymmetry": 0.76, "isotope": "17O", "quadrupole_coupling_size_MHz": 9.24, "highest_NQR_line_MHz": 2.54}, "O2": {"Vzz_1e21_V_per_m2": -16.8, "asymmetry": 0.02, "isotope": "17O", "quadrupole_coupling_size_MHz": 10.4, "highest_NQR_line_MHz": 3.13}, "O3": {"Vzz_1e21_V_per_m2": -15.4, "asymmetry": 0.19, "isotope": "17O", "quadrupole_coupling_size_MHz": 9.53, "highest_NQR_line_MHz": 2.84}, "O4": {"Vzz_1e21_V_per_m2": -13.4, "asymmetry": 0.8, "isotope": "17O", "quadrupole_coupling_size_MHz": 8.28, "highest_NQR_line_MHz": 2.26}, "O5": {"Vzz_1e21_V_per_m2": 13.0, "asymmetry": 0.14, "isotope": "17O", "quadrupole_coupling_size_MHz": 8.05, "highest_NQR_line_MHz": 2.4}, "O6": {"Vzz_1e21_V_per_m2": -15.3, "asymmetry": 0.21, "isotope": "17O", "quadrupole_coupling_size_MHz": 9.46, "highest_NQR_line_MHz": 2.81}, "Cl1": {"Vzz_1e21_V_per_m2": 35.7, "asymmetry": 0.06, "Vzz_axis": "towards a neighbouring C", "isotope": "35Cl", "quadrupole_coupling_size_MHz": 70.5, "highest_NQR_line_MHz": 35.3}, "Cl2": {"Vzz_1e21_V_per_m2": 35.3, "asymmetry": 0.09, "Vzz_axis": "towards a neighbouring C", "isotope": "35Cl", "quadrupole_coupling_size_MHz": 69.8, "highest_NQR_line_MHz": 34.9}}}, "structure": {"cell": {"a": 9.117, "b": 6.693, "c": 17.188, "beta": 116.3}, "sites": [["Rb", "4e", 0.174, 0.04, 0.1434], ["H", "4e", 0.0608, 0.1271, 0.4418], ["H", "4e", 0.091, 0.6439, 0.0407], ["H", "4e", 0.2275, 0.5119, 0.1757], ["H", "4e", 0.3704, 0.0553, 0.7693], ["H", "4e", 0.5474, 0.5905, 0.8243], ["C", "4e", 0.2906, 0.6851, 0.4738], ["C", "4e", 0.2933, 0.7434, 0.8962], ["C", "4e", 0.4053, 0.2416, 0.9492], ["C", "4e", 0.4045, 0.1848, 0.5257], ["C", "4e", 0.4344, 0.6824, 0.8935], ["C", "4e", 0.4547, 0.6701, 0.5561], ["O", "4e", 0.0586, 0.6281, 0.0868], ["O", "4e", 0.1649, 0.6336, 0.4787], ["O", "4e", 0.2817, 0.1218, 0.5321], ["O", "4e", 0.3233, 0.0729, 0.7065], ["O", "4e", 0.4336, 0.6182, 0.8219], ["O", "4e", 0.4528, 0.595, 0.6219], ["Cl", "4e", 0.1115, 0.7374, 0.8026], ["Cl", "4e", 0.2217, 0.2381, 0.8568]], "relaxed_in": "r²SCAN+rVV10", "starting_structure": "a measured one from the Crystallography Open Database"}, "ground_state": {"method": "r²SCAN+rVV10", "program": "dft", "energy_above_hull_meV_per_atom": 229, "magnetic_order": "none"}, "notes_on_the_results": {"notes": ["By Löwdin's projections, Cl1's p orbital along the axis of Vzz holds 1.27 electrons, and the two across it 1.94 each on average; Cl2's p orbital along the axis of Vzz holds 1.27 electrons, and the two across it 1.93 each on average. These counts move charge from anions to cations, so they compare only between sites with like neighbours, and to about 0.03 electron. In our tests such counts followed large changes of a gradient, but not always those of about 10%.", "Where the asymmetry is near 1, Vzz's sign and axis say little.", "The remaining notes are on the crystal's structure and ground state.", "Its volume ends 6% smaller than in the measured structure from which it began."]}, "run_times": {"this_property": ["r²SCAN+rVV10 single point with electric field gradients (80 atoms, 50 k-points): 38 s on 16 vCPUs (AMD EPYC).", "r²SCAN+rVV10 single point (80 atoms, 50 k-points): 73 s on 16 vCPUs (AMD EPYC).", "Together these used 30 vCPU-minutes."]}}